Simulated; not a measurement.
{"formula": "Ho2O2Se", "space_group": "P-3m1", "property": "band gap", "method": {"name": "HSE06, without phonons or spin–orbit coupling", "program": "our DFT code", "known_error": "In our tests on six semiconductors with 4f electrons in the core, HSE06's gap was narrower than the measured one, mostly an edge of absorption, by 0.35 eV on average and by up to 0.6."}, "notes": ["Real 4f levels can lie within the gap, and absorb light below it.", "The remaining notes are on the crystal's structure and ground state.", "Ho is calculated as trivalent, with its 4f electrons held in the core, so their moment and levels are left out. Its PAW file is pslibrary's, regenerated with an added f projector that was set by agreement with VASP."], "structure": {"cell": {"a": 3.8, "c": 6.754}, "sites": [["Ho", "2d", "1/3", "2/3", 0.2915], ["O", "2d", "1/3", "2/3", 0.6253], ["Se", "1a", 0, 0, 0]], "relaxed_in": "r²SCAN", "starting_structure": "a measured one from the Crystallography Open Database"}, "values": {"band_gap_eV": 3.14, "gap_type": "indirect", "valence_top_at": "A", "conduction_bottom_at": "K", "least_direct_gap_eV": 3.28, "least_direct_gap_at": "Γ"}, "ground_state": {"method": "r²SCAN", "program": "our DFT code", "energy_above_hull_meV_per_atom": 0, "band_gap_eV": 2.53, "magnetic_order_without_4f_moments": "none"}, "notes_on_the_results": {"notes": ["The remaining notes are on the crystal's structure and ground state.", "An estimate puts this formula's other structure higher. It rests on a stored DFT result in VASP's r²SCAN+rVV10, shifted by a fit to the scale of our DFT code's r²SCAN. Only the shift depends on a structure that a learned potential relaxed."]}, "run_times": {"this_property": ["Our DFT code, HSE06 single point (5 atoms, 144 k-points): 10 s on 16 vCPUs (AMD EPYC)."]}}